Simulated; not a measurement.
{"material": "amorphous Si₆₈Al₃₂ oxynitride with 49% N", "nominal_atomic_percent": {"Al": 12.91, "N": 29.23, "O": 30.42, "Si": 27.44}, "how_its_cells_were_made": "The learned potential PET-MAD-S 1.6 cooled 6 melts of about 99 atoms (starting temperature 3700 to 4300 K) at 81 to 94 K/ps, with its pressure corrected to DFT's, to 45% of their starting temperature, and then to 300 K in a few ps. VASP, in r²SCAN+rVV10 without spin, then relaxed each glass's atoms and volume at 0 K. Springs kept the hot anions from pairing. So fast a quench leaves more disorder than a real glass has, and the composition may really crystallise or unmix.", "cell": "Number 4 of 6. One cell's values scatter about the glass's.", "atoms_in_the_cell": {"Al": 13, "N": 29, "O": 30, "Si": 27}, "structure": {"method": "A learned potential's quench, last relaxed in r²SCAN+rVV10 by our DFT code.", "cubic_cell_side_angstrom": 10.46, "positions_angstrom": {"Al": [[5.75, 8.76, 6.15], [2.12, 0.42, 9.57], [1.72, 5.09, 8.37], [4.76, 3.82, 7.56], [7.61, 9.63, 7.91], [5.58, 8.92, 10.01], [3.16, 3.74, 10.38], [6.53, 1.62, 6.1], [3.77, 8.34, 4.29], [9.18, 1.68, 2.37], [8.98, 4.72, 8.25], [6.6, 1.84, 2.74], [8.85, 5.75, 5.26]], "N": [[6.89, 10.23, 6.0], [0.57, 9.88, 9.87], [8.22, 1.79, 5.13], [8.24, 3.64, 9.58], [9.48, 2.99, 7.4], [2.13, 3.2, 1.48], [3.5, 4.65, 8.71], [1.64, 3.58, 7.15], [5.86, 5.2, 8.12], [10.12, 1.57, 0.81], [7.88, 0.27, 3.02], [1.86, 4.68, 4.16], [6.57, 8.0, 7.53], [2.22, 7.4, 4.35], [7.84, 2.93, 1.99], [4.68, 4.64, 0.5], [10.34, 7.24, 10.37], [5.7, 6.59, 2.33], [2.43, 0.65, 1.17], [4.19, 9.73, 0.36], [8.52, 0.73, 8.93], [5.35, 7.08, 10.03], [4.35, 4.03, 3.12], [7.07, 8.6, 0.75], [1.32, 8.65, 6.66], [3.06, 0.04, 8.03], [3.91, 1.87, 9.76], [0.52, 1.52, 3.15], [9.29, 8.63, 7.87]], "O": [[5.69, 2.17, 4.55], [2.89, 2.35, 4.13], [5.18, 1.45, 1.85], [1.75, 8.48, 1.39], [6.92, 2.53, 7.52], [3.96, 9.08, 5.95], [3.69, 9.4, 2.99], [9.62, 9.17, 1.7], [5.47, 7.79, 4.65], [9.49, 4.21, 4.86], [10.23, 6.81, 5.38], [10.44, 5.84, 8.19], [7.73, 8.15, 3.31], [7.34, 5.91, 4.45], [4.72, 1.96, 7.11], [0.9, 1.85, 9.09], [2.21, 0.27, 5.28], [8.19, 6.45, 9.0], [0.62, 6.24, 2.25], [2.08, 5.98, 6.58], [9.77, 4.58, 0.96], [7.48, 5.59, 0.85], [3.99, 4.05, 5.82], [5.76, 10.33, 8.7], [9.52, 9.76, 5.34], [0.46, 2.17, 5.57], [8.1, 5.52, 6.86], [3.11, 6.01, 2.2], [1.55, 5.13, 10.19], [0.34, 0.53, 7.24]], "Si": [[0.36, 5.76, 0.7], [6.59, 7.05, 3.66], [8.19, 0.12, 4.82], [2.23, 4.48, 5.85], [8.03, 9.18, 2.07], [9.36, 2.86, 5.63], [8.21, 4.1, 0.78], [2.99, 9.48, 1.55], [0.61, 2.21, 7.44], [10.03, 0.79, 9.8], [1.45, 1.42, 4.5], [4.84, 5.54, 9.49], [0.31, 8.73, 0.62], [2.6, 9.8, 6.59], [4.15, 0.97, 0.74], [9.64, 7.25, 8.81], [4.61, 5.33, 2.02], [6.54, 6.92, 0.82], [8.17, 2.34, 8.52], [4.41, 3.13, 4.49], [1.17, 1.76, 1.59], [1.26, 7.24, 5.73], [2.64, 3.7, 2.97], [6.99, 6.4, 7.81], [4.46, 0.93, 8.4], [10.29, 9.5, 6.81], [1.88, 6.2, 3.24]]}}, "density": {"method": "The volume that VASP's r²SCAN+rVV10 gave after the learned potential's quench.", "known_error": "It was 4% from the measured density (root mean square) in 45 oxide glasses and dense films.", "g_per_cm3": 2.89}, "thermal_conductivity": {"method": "Calculated by the harmonic theory of Allen and Feldman, in r²SCAN+rVV10 without spin, by our plane-wave PAW DFT code. That relaxed the cell's atoms again at its volume, to 0.003 eV/Å, and found its force constants by perturbation theory, at 500 eV and Γ. They were interpolated to 4×4×4 wavevectors, with the long-ranged forces of the Born charges. A mode's diffusivity sums its couplings to the others by the heat flux, and we gave that sum's delta function a Gaussian's standard deviation of 1.7 meV, which is four spacings of the lower half of the modes. The modes have Bose–Einstein statistics, and the structure is frozen at every temperature. Anharmonicity, the long free paths of sound waves, any electrons' heat and a film's interfaces are left out.", "known_error": "It usually reads low, and it failed its check on films. For about 55 bulk oxide glasses at room temperature, it gave a median 0.8 of the measured value, and 0.65 to 1.1 for eight in ten. About a quarter of those were measured as diffusivities, which we multiplied by our own heat capacities. For 19 oxide and nitride films the median was 0.8 too, but that range was 0.5 to 1.6, and it predicted the changes between one laboratory's films no better than assuming none. In–Zn and In–Ga–Zn oxides read 0.45 to 0.75, and no oxide of Hf or Zr could be checked. Other temperatures are nearly unchecked, and the cold values can be much lower still, as Si₃N₄'s was at 100 K.", "at_300_k_w_per_m_k": 1.24, "along_x_y_and_z_at_300_k_w_per_m_k": [1.27, 1.24, 1.2], "by_temperature_w_per_m_k": {"100 K": 0.487, "150 K": 0.76, "200 K": 0.966, "250 K": 1.12, "300 K": 1.24, "400 K": 1.39, "500 K": 1.49, "600 K": 1.55}}, "dielectric_response": {"method": "Perturbation theory in r²SCAN+rVV10 by our DFT code, on a shifted 2×2×2 mesh, with the ions' part from the harmonic modes at Γ. One soft mode can dominate that part in a cell.", "known_error": "These weren't themselves checked against measurements. In 356 oxide cells both constants were a median 2% above those of a method in VASP, whose static constant erred by about 25% against measured oxides. That one was 1.6 to 1.8 times too high for five of nine films with much La or Zr, and only 0.4 to 0.6 of the four highest measured constants, those of Nb₂O₅, SrTa₂O₆, LaLuO₃ and a bismuth borate.", "electronic_dielectric_constant": 3.29, "static_dielectric_constant": 8.03, "mean_born_charges_e": {"Al": 2.83, "N": -2.25, "O": -1.96, "Si": 3.23}}, "run_times": ["r²SCAN+rVV10 relaxation, perturbation theory with a field and Allen–Feldman sums in our DFT code (99 atoms): 369 s on 16 vCPUs (AMD EPYC)."]}